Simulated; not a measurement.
{"formula": "C5H5NICl", "space_group": "P-1", "property": "band gap under pressure", "method": {"name": "r²SCAN+rVV10, from cells of slightly less and more volume with the shape and atoms relaxed, at 0 K", "program": "dft", "known_error": "In our tests of r²SCAN on nine mostly stiff crystals without moments, the gap's dE/d ln V was on average 1.0 eV from the measured one and its dE/dP 7 meV per GPa, though a soft crystal's error per GPa can be many times that."}, "notes": ["Its molecules, chains or layers are only weakly bound to one another, so the modulus, and any slope per GPa, is rough.", "The slopes leave out spin–orbit coupling, which can change them.", "The remaining notes are on the crystal's structure and ground state.", "In a crystal of molecules, the gap in r²SCAN+rVV10 was typically 35 to 45% narrower than by G₀W₀ in our tests.", "With spin–orbit coupling a gap in r²SCAN+rVV10 is usually too narrow, so it needn't be nearer the real one than the gap without."], "caution": "Some of these results are doubtful; see the notes after them.", "values": {"gap_slope_with_pressure_meV_per_GPa": -111, "gap_slope_with_log_volume_eV": 1.13, "least_direct_gap_slope_with_log_volume_eV": 0.99, "hydrostatic_bulk_modulus_GPa": 10.2}, "structure": {"cell": {"a": 5.036, "b": 8.368, "c": 8.947, "alpha": 78.2, "beta": 75.96, "gamma": 89.8}, "sites": [["C", "2i", 0.0272, 0.1249, 0.226], ["C", "2i", 0.032, 0.4331, 0.2919], ["C", "2i", 0.1143, 0.596, 0.8121], ["C", "2i", 0.1115, 0.7506, 0.8474], ["C", "2i", 0.1673, 0.1613, 0.33], ["H", "2i", -0.0275, 0.9971, 0.7971], ["H", "2i", 0.0456, 0.551, 0.3225], ["H", "2i", 0.2287, 0.4989, 0.8628], ["H", "2i", 0.2831, 0.0725, 0.3911], ["H", "2i", 0.2774, 0.3319, 0.4386], ["N", "2i", 0.1712, 0.313, 0.3571], ["I", "2i", 0.4918, 0.2415, 0.6597], ["Cl", "2i", 0.2776, 0.7852, 0.9848]], "relaxed_in": "r²SCAN+rVV10", "starting_structure": "a measured one from the Crystallography Open Database"}, "ground_state": {"method": "r²SCAN+rVV10", "program": "dft", "energy_above_hull_meV_per_atom": 245, "band_gap_eV": 2.22, "band_gap_with_spin_orbit_eV": 2.0, "magnetic_order": "none"}, "notes_on_the_results": {"notes": ["With 2% less and more volume (steps of 0.02 in ln V), and the shape and atoms relaxed, the pressure changes by +0.22 and −0.19 GPa, which is a bulk modulus of 10.2 GPa. Each 1% of volume changes a by 0.36%, b by 0.44% and c by 0.11%, and the angles too.", "The r²SCAN+rVV10 gap changes by −23 meV when squeezed and by +22 meV when stretched, so dE/d ln V is 1.13 eV and dE/dP is −111.1 meV per GPa.", "The least direct gap changes by −20 meV when squeezed and by +19 meV when stretched, so its dE/d ln V is 0.99 eV and its dE/dP is −97.5 meV per GPa.", "A slope of under 1 eV in the volume is within the method's error, so even its sign is unsure.", "The remaining notes are on the crystal's structure and ground state.", "Its volume ends 7% smaller than in the measured structure from which it began. The calculation leaves out thermal and zero-point expansion."]}, "run_times": {"this_property": ["r²SCAN+rVV10 relaxation in a fixed cell, 11 runs (26 atoms, 128 k-points): from 14 s to 54 s (both of those: 2 steps) on 16 vCPUs, summing to 5.9 min.", "r²SCAN+rVV10 single point with band energies, 3 runs (26 atoms, bands at 69 k-points): from 9 s to 11 s (both of those: 36 k-points) on 16 vCPUs, summing to 30 s.", "Together these used 1.7 vCPU-hours."]}}